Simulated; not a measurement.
{"formula": "CuNiS4", "space_group": "C2/c", "property": "Bader charges", "method": {"name": "r²SCAN+rVV10, with Bader's analysis of the density", "program": "our DFT code", "known_error": "In our tests on over 100 crystals, our DFT code's and VASP's mean charges of an element differed by 0.01 e in the median, and by about 0.3 e at most, in perchlorates, where our DFT code's match a calculation with all the electrons."}, "notes": ["A Bader charge is not an oxidation state: in a salt it's usually smaller, and in an alloy it also counts how the atoms share the space.", "Our own script averages the atoms' charges, and gives any maximum of the density on a bond between two like atoms of a non-metal or metalloid to those atoms.", "Electrons between the atoms, as in an electride, count as an atom's unless the density has a maximum there."], "caution": "The crystal's structure or ground state is in some doubt; see the notes after the results.", "values": {"mean_charges_e": {"Cu": 0.65, "Ni": 0.62, "S": -0.32}, "mean_basin_volumes_Å3": {"Cu": 13.6, "Ni": 11.9, "S": 20.4}}, "structure": {"cell": {"a": 12.149, "b": 7.216, "c": 5.404, "beta": 115.4}, "sites": [["Cu", "4e", 0, 0.267, 0.25], ["Ni", "4c", 0.25, 0.25, 0], ["S", "8f", 0.0684, 0.1799, 0.9465], ["S", "8f", 0.1956, 0.328, 0.5679]], "relaxed_in": "r²SCAN+rVV10", "starting_structure": "a calculated one from the Alexandria database"}, "ground_state": {"method": "r²SCAN+rVV10", "program": "our DFT code", "energy_above_hull_meV_per_atom": 151, "magnetic_order": "ferromagnetic", "kind_of_order_is_decided_in_this_method": false}, "notes_on_the_results": {"notes": ["The remaining notes are on the crystal's structure and ground state.", "The crystal's relaxation moved far from the starting structure.", "The magnetic order is undecided, since the lowest states are too close to rank with confidence. DFT often gives a metal weak moments that the real one lacks, so this one's may not be real."]}, "run_times": {"this_property": ["Our DFT code, r²SCAN+rVV10 single point with Bader charges (12 atoms, 480 k-points, spin-polarised): 61 s on 16 vCPUs (AMD EPYC)."]}}